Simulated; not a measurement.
{"formula": "CuGaTe2", "space_group": "I-42d", "property": "infrared spectrum", "method": {"name": "r²SCAN+rVV10, from the harmonic vibrations at Γ and the Born charges, with the response to a field in r²SCAN", "program": "dft", "known_error": "In our tests of r²SCAN on 200 measured infrared and Raman lines of 41 crystals, half of the frequencies were within 1.6% and nine in ten within 7%, soft ones worst, but no intensity was compared with a measurement."}, "notes": ["By symmetry, the optical modes are A1 + 3B1, seen in Raman spectra alone; 3B2 + 6E, seen in both Raman and infrared spectra; and 2A2, seen in neither.", "The lines are at their harmonic, transverse frequencies. Stability away from Γ wasn't calculated. Only some are described one by one, mostly the strongest. Intensities are areas, averaged over directions and for a mole of the formula as it's written. A relative one has the largest as 100, and is null where symmetry forbids the line. Brackets give the direction of the field that is absorbed. Only the main shares of the kinetic energy are given. A line with no motion named may still stretch bonds.", "The values leave out spin–orbit coupling.", "The remaining notes are on the crystal's structure and ground state.", "r²SCAN+rVV10 puts Cu's and Ag's filled d levels too high, so such a compound's gap is typically 0.6 to 1.1 eV too narrow, and can close.", "With spin–orbit coupling a gap in r²SCAN+rVV10 is usually too narrow, so it needn't be nearer the real one than the gap without."], "caution": "Some of these results are doubtful; see the notes after them.", "structure": {"cell": {"a": 6.002, "c": 11.954}, "sites": [["Cu", "4a", 0, 0, 0], ["Ga", "4b", 0, 0, 0.5], ["Te", "8d", 0.2382, 0.25, 0.125]], "relaxed_in": "r²SCAN+rVV10", "starting_structure": "a calculated one from the Materials Project"}, "values": {"infrared_active_lines": 9, "strongest_line_cm-1": null}, "ground_state": {"method": "r²SCAN+rVV10", "program": "dft", "energy_above_hull_meV_per_atom": 0, "magnetic_order": "none"}, "notes_on_the_results": {"notes": ["The response to a field didn't converge with the k-points. The DFT code puts the error of ε∞ at 0.89. So the spectrum's numbers are only as calculated, and none but the number of lines counts as a value.", "Of the other modes, the infrared spectrum allows those at 78 and 151 cm⁻¹, and forbids those at 82, 136, 137, 151 and 164 cm⁻¹.", "The Born charges, as means over directions and each element's atoms, are 0.70 for Cu, 2.53 for Ga and −1.62 for Te.", "The highest longitudinal wave lies at 219 cm⁻¹.", "The remaining notes are on the crystal's structure and ground state.", "Learned potentials relaxed some other structures of this formula and put them higher, and DFT didn't calculate them, so one may still be lower."]}, "run_times": {"this_property": ["r²SCAN+rVV10 finite-difference Γ-point phonons with their ground state (8 atoms, 200 k-points): 4.6 min on 16 vCPUs (Intel Xeon).", "r²SCAN DFPT permittivity and Born charges with their ground state (8 atoms, 200 k-points, 800-point k-mesh for the field's response in a reduced basis): 7.7 min on 16 vCPUs (Intel Xeon).", "r²SCAN DFPT permittivity and Born charges with their ground state (8 atoms, 800 k-points, 1,920-point k-mesh for the field's response in a reduced basis): 20 min on 32 vCPUs (AMD EPYC).", "Together these used 14 vCPU-hours."]}}